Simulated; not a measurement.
{"series": "A free film of polar orthorhombic (Pca2₁) HfO2 with (011) faces, 8 layers of cations thick, at its crystal's own lattice, with n × (F⁻ added on the polarisation's positive face and O replaced by F on its negative one) in the cell", "what_changes": "the number n", "about": "These values are gathered from the members' own records, and the series may have further members that aren't given here. A pair of members is compared in the methods that have both. The methods disagree on it if two put it in opposite orders, each by more than any stated margin, and it's otherwise too close to tell if one is within that margin. Signs are counted likewise. A percentage is null where the mean size is within the margin. Agreement between methods doesn't show that they're right.", "quantities": [{"quantity": "the film's energy over the compound's usual crystal, against free HF and H2O at 0 K, in meV per cation", "methods_and_checks": ["Single points, in VASP unless another code is named, on r²SCAN+rVV10 structures that the learned potential PET-MAD searched, at 0 K with static nuclei. One-shot HSE06 is HSE06's energy and levels on r²SCAN+rVV10's orbitals, without self-consistency. It hasn't been checked against measurements. A search with twice the effort, from another seed, found a lower form, by over 0.02 J/m², in 3 of 34 films with an ending or moved ions that keep their phase. The largest gain was 0.09 J/m², or 8% of their mean surface energy. The records give the forms so found, but a film with no such start may have missed as much."], "members": [{"member": "n = 1", "note": "The bare film that its change counts from is only metastable, 0.36 J/m² over one that has left the phase, in r²SCAN+rVV10.", "r²SCAN+rVV10": 411.4, "r²SCAN": 356.2, "PBEsol": 336.3, "LDA": 378.8, "one-shot HSE06": 335.9, "HSE06": 335.1}, {"member": "n = 2", "note": "A film that we count as having left this phase is 0.17 J/m² lower in r²SCAN+rVV10. Its faces have over 11 μC/cm² of uncancelled charge. Any faces with which it leaves its phase are passed over, so its faces needn't be those that it has at other thicknesses. The bare film that its change counts from is only metastable, 0.36 J/m² over one that has left the phase, in r²SCAN+rVV10. It seems to have split into two opposed polar domains, so no shift is given.", "r²SCAN+rVV10": 308.9, "r²SCAN": 269.3, "PBEsol": 265.2, "LDA": 275.8, "one-shot HSE06": 276.6, "HSE06": 276.3}], "agreement": {"margin": 3.0, "all methods": {"on_each_member's_sign": {"agree": 2, "disagree": 0}, "on_each_pair's_order": {"agree": 1, "disagree": 0}}, "r²SCAN against r²SCAN+rVV10": {"on_each_member's_sign": {"agree": 2, "disagree": 0}, "on_each_pair's_order": {"agree": 1, "disagree": 0}, "mean_difference": -47.4, "mean_absolute_difference_as_percent_of_the_mean_size": 13.2, "mean_absolute_difference_in_changes_between_members_as_percent_of_their_mean_size": 15.2}, "PBEsol against r²SCAN+rVV10": {"on_each_member's_sign": {"agree": 2, "disagree": 0}, "on_each_pair's_order": {"agree": 1, "disagree": 0}, "mean_difference": -59.4, "mean_absolute_difference_as_percent_of_the_mean_size": 16.5, "mean_absolute_difference_in_changes_between_members_as_percent_of_their_mean_size": 30.6}, "LDA against r²SCAN+rVV10": {"on_each_member's_sign": {"agree": 2, "disagree": 0}, "on_each_pair's_order": {"agree": 1, "disagree": 0}, "mean_difference": -32.8, "mean_absolute_difference_as_percent_of_the_mean_size": 9.1, "mean_absolute_difference_in_changes_between_members_as_percent_of_their_mean_size": 0.5}, "one-shot HSE06 against r²SCAN+rVV10": {"on_each_member's_sign": {"agree": 2, "disagree": 0}, "on_each_pair's_order": {"agree": 1, "disagree": 0}, "mean_difference": -53.9, "mean_absolute_difference_as_percent_of_the_mean_size": 15.0, "mean_absolute_difference_in_changes_between_members_as_percent_of_their_mean_size": 42.1}, "HSE06 against r²SCAN+rVV10": {"on_each_member's_sign": {"agree": 2, "disagree": 0}, "on_each_pair's_order": {"agree": 1, "disagree": 0}, "mean_difference": -54.4, "mean_absolute_difference_as_percent_of_the_mean_size": 15.1, "mean_absolute_difference_in_changes_between_members_as_percent_of_their_mean_size": 42.6}}}, {"quantity": "the film's gap, in eV", "methods_and_checks": ["Single points, in VASP unless another code is named, on r²SCAN+rVV10 structures that the learned potential PET-MAD searched, at 0 K with static nuclei. One-shot HSE06 is HSE06's energy and levels on r²SCAN+rVV10's orbitals, without self-consistency. The crystals' ionisation energies in HSE06, one-shot or self-consistent, against 9 from photoemission on oxides and GaN: 7% off on average (our mark is 10%), and 3 are too large in size; the changes between them are 71% off (mark 50%), and 24 of 27 go the right way. This missed our marks. A search with twice the effort, from another seed, found a lower form, by over 0.02 J/m², in 3 of 34 films with an ending or moved ions that keep their phase. The largest gain was 0.09 J/m², or 8% of their mean surface energy. The records give the forms so found, but a film with no such start may have missed as much. One-shot gaps are wider than self-consistent ones by 10% in TiO2, 32% in CeO2, and within 5% of them in our other compounds that had both."], "members": [{"member": "n = 1", "note": "The bare film that its change counts from is only metastable, 0.36 J/m² over one that has left the phase, in r²SCAN+rVV10.", "r²SCAN+rVV10": 4.26, "one-shot HSE06": 5.46, "HSE06": 5.2}, {"member": "n = 2", "note": "A film that we count as having left this phase is 0.17 J/m² lower in r²SCAN+rVV10. Its faces have over 11 μC/cm² of uncancelled charge. Any faces with which it leaves its phase are passed over, so its faces needn't be those that it has at other thicknesses. The bare film that its change counts from is only metastable, 0.36 J/m² over one that has left the phase, in r²SCAN+rVV10. It seems to have split into two opposed polar domains, so no shift is given.", "r²SCAN+rVV10": 4.1, "one-shot HSE06": 5.29, "HSE06": 5.08}], "agreement": {"margin": 0.05, "all methods": {"on_each_member's_sign": {"agree": 2, "disagree": 0}, "on_each_pair's_order": {"agree": 1, "disagree": 0}}, "one-shot HSE06 against r²SCAN+rVV10": {"on_each_member's_sign": {"agree": 2, "disagree": 0}, "on_each_pair's_order": {"agree": 1, "disagree": 0}, "mean_difference": 1.2, "mean_absolute_difference_as_percent_of_the_mean_size": 28.6, "mean_absolute_difference_in_changes_between_members_as_percent_of_their_mean_size": 6.2}, "HSE06 against r²SCAN+rVV10": {"on_each_member's_sign": {"agree": 2, "disagree": 0}, "on_each_pair's_order": {"agree": 1, "disagree": 0}, "mean_difference": 0.96, "mean_absolute_difference_as_percent_of_the_mean_size": 23.0, "mean_absolute_difference_in_changes_between_members_as_percent_of_their_mean_size": 25.0}}}, {"quantity": "the energy of the change from the bare film, against free HF and H2O at 0 K, in eV for each pair of charges", "methods_and_checks": ["Single points, in VASP unless another code is named, on r²SCAN+rVV10 structures that the learned potential PET-MAD searched, at 0 K with static nuclei. One-shot HSE06 is HSE06's energy and levels on r²SCAN+rVV10's orbitals, without self-consistency. It hasn't been checked against measurements. A search with twice the effort, from another seed, found a lower form, by over 0.02 J/m², in 3 of 34 films with an ending or moved ions that keep their phase. The largest gain was 0.09 J/m², or 8% of their mean surface energy. The records give the forms so found, but a film with no such start may have missed as much."], "members": [{"member": "n = 1", "note": "The bare film that its change counts from is only metastable, 0.36 J/m² over one that has left the phase, in r²SCAN+rVV10.", "r²SCAN+rVV10": -4.13, "r²SCAN": -4.04, "PBEsol": -3.706, "LDA": -3.895, "one-shot HSE06": -3.799, "HSE06": -3.787}, {"member": "n = 2", "note": "A film that we count as having left this phase is 0.17 J/m² lower in r²SCAN+rVV10. Its faces have over 11 μC/cm² of uncancelled charge. Any faces with which it leaves its phase are passed over, so its faces needn't be those that it has at other thicknesses. The bare film that its change counts from is only metastable, 0.36 J/m² over one that has left the phase, in r²SCAN+rVV10. It seems to have split into two opposed polar domains, so no shift is given.", "r²SCAN+rVV10": -2.885, "r²SCAN": -2.715, "PBEsol": -2.422, "LDA": -2.771, "one-shot HSE06": -2.374, "HSE06": -2.364}], "agreement": {"margin": 0.03, "all methods": {"on_each_member's_sign": {"agree": 2, "disagree": 0}, "on_each_pair's_order": {"agree": 1, "disagree": 0}}, "r²SCAN against r²SCAN+rVV10": {"on_each_member's_sign": {"agree": 2, "disagree": 0}, "on_each_pair's_order": {"agree": 1, "disagree": 0}, "mean_difference": 0.13, "mean_absolute_difference_as_percent_of_the_mean_size": 3.7, "mean_absolute_difference_in_changes_between_members_as_percent_of_their_mean_size": 6.4}, "PBEsol against r²SCAN+rVV10": {"on_each_member's_sign": {"agree": 2, "disagree": 0}, "on_each_pair's_order": {"agree": 1, "disagree": 0}, "mean_difference": 0.443, "mean_absolute_difference_as_percent_of_the_mean_size": 12.6, "mean_absolute_difference_in_changes_between_members_as_percent_of_their_mean_size": 3.1}, "LDA against r²SCAN+rVV10": {"on_each_member's_sign": {"agree": 2, "disagree": 0}, "on_each_pair's_order": {"agree": 1, "disagree": 0}, "mean_difference": 0.174, "mean_absolute_difference_as_percent_of_the_mean_size": 5.0, "mean_absolute_difference_in_changes_between_members_as_percent_of_their_mean_size": 9.7}, "one-shot HSE06 against r²SCAN+rVV10": {"on_each_member's_sign": {"agree": 2, "disagree": 0}, "on_each_pair's_order": {"agree": 1, "disagree": 0}, "mean_difference": 0.421, "mean_absolute_difference_as_percent_of_the_mean_size": 12.0, "mean_absolute_difference_in_changes_between_members_as_percent_of_their_mean_size": 14.5}, "HSE06 against r²SCAN+rVV10": {"on_each_member's_sign": {"agree": 2, "disagree": 0}, "on_each_pair's_order": {"agree": 1, "disagree": 0}, "mean_difference": 0.432, "mean_absolute_difference_as_percent_of_the_mean_size": 12.3, "mean_absolute_difference_in_changes_between_members_as_percent_of_their_mean_size": 14.3}}}, {"quantity": "the vacuum's level beside the polarisation's negative face, over that beside its positive one, in eV", "methods_and_checks": ["Single points, in VASP unless another code is named, on r²SCAN+rVV10 structures that the learned potential PET-MAD searched, at 0 K with static nuclei. One-shot HSE06 is HSE06's energy and levels on r²SCAN+rVV10's orbitals, without self-consistency. It hasn't been checked against measurements. A search with twice the effort, from another seed, found a lower form, by over 0.02 J/m², in 3 of 34 films with an ending or moved ions that keep their phase. The largest gain was 0.09 J/m², or 8% of their mean surface energy. The records give the forms so found, but a film with no such start may have missed as much."], "members": [{"member": "n = 1", "note": "The bare film that its change counts from is only metastable, 0.36 J/m² over one that has left the phase, in r²SCAN+rVV10.", "r²SCAN+rVV10": -2.07, "r²SCAN": -2.08, "PBEsol": -1.93, "LDA": -1.9}, {"member": "n = 2", "note": "A film that we count as having left this phase is 0.17 J/m² lower in r²SCAN+rVV10. Its faces have over 11 μC/cm² of uncancelled charge. Any faces with which it leaves its phase are passed over, so its faces needn't be those that it has at other thicknesses. The bare film that its change counts from is only metastable, 0.36 J/m² over one that has left the phase, in r²SCAN+rVV10. It seems to have split into two opposed polar domains, so no shift is given.", "r²SCAN+rVV10": -0.4, "r²SCAN": -0.4, "PBEsol": -0.36, "LDA": -0.36}], "agreement": {"margin": 0.05, "all methods": {"on_each_member's_sign": {"agree": 2, "disagree": 0}, "on_each_pair's_order": {"agree": 1, "disagree": 0}}, "r²SCAN against r²SCAN+rVV10": {"on_each_member's_sign": {"agree": 2, "disagree": 0}, "on_each_pair's_order": {"agree": 1, "disagree": 0}, "mean_difference": -0.005, "mean_absolute_difference_as_percent_of_the_mean_size": 0.4, "mean_absolute_difference_in_changes_between_members_as_percent_of_their_mean_size": 0.6}, "PBEsol against r²SCAN+rVV10": {"on_each_member's_sign": {"agree": 2, "disagree": 0}, "on_each_pair's_order": {"agree": 1, "disagree": 0}, "mean_difference": 0.09, "mean_absolute_difference_as_percent_of_the_mean_size": 7.3, "mean_absolute_difference_in_changes_between_members_as_percent_of_their_mean_size": 6.0}, "LDA against r²SCAN+rVV10": {"on_each_member's_sign": {"agree": 2, "disagree": 0}, "on_each_pair's_order": {"agree": 1, "disagree": 0}, "mean_difference": 0.105, "mean_absolute_difference_as_percent_of_the_mean_size": 8.5, "mean_absolute_difference_in_changes_between_members_as_percent_of_their_mean_size": 7.8}}}]}